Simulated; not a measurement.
{"formula": "Ti2NbIr", "space_group": "P4_2/mmc", "property": "magnetic ground state among collinear orders", "method": {"name": "r²SCAN", "program": "dft", "known_error": "On metals with no moment on V to Ni or in an f shell in our tests, it told rightly whether a magnet has a net moment or is an antiferromagnet in 4 of 7, gave moments to 7 of 18 that have no magnetic order, and made weak magnets' moments several times too large. Its competing phases and elements may have used any of our builds. Put on one zero, their energies agreed within 0.13 meV per atom in nine of ten, but about one magnetic run in fifty ended in another state."}, "notes": ["The moments are spins alone, and a site's is that within a sphere whose radius is about 0.4 of its atom's shortest bond.", "The values with spin–orbit coupling rest on a further run, with no atom moved and the spins started along c. All the others leave it out."], "caution": "Some of these results are doubtful; see the notes after them.", "values": {"magnetic_order": "antiferromagnetic", "kind_of_order_is_decided_in_this_method": false, "net_moment_μB_per_formula_unit": 0.0, "site_moments_μB": {"Ti": [0.34, -0.34]}, "with_spin_orbit": {"sizes_of_spin_moments_μB": {"Ti": 0.34}}, "without_it_on_the_same_k_points": {"sizes_of_spin_moments_μB": {"Ti": 0.34}}, "list_of_orders": [{"order": "the ground state's order (spins opposed in none of the Ti–Ti pairs at 2.54 Å and all at 3.08 Å)", "energy_meV_per_magnetic_atom": -4.7}, {"order": "spins opposed in none of the Ti–Ti pairs at 2.54 Å and half at 3.08 Å", "energy_meV_per_magnetic_atom": 0.0}, {"order": "parallel spins", "energy_meV_per_magnetic_atom": 0}, {"order": "spins opposed in all of the Ti–Ti pairs at 2.54 Å and all at 3.08 Å", "energy_meV_per_magnetic_atom": 5.5}]}, "structure": {"cell": {"a": 5.071, "c": 5.02}, "sites": [["Ti", "4j", 0.2492, 0, 0], ["Nb", "2f", 0.5, 0.5, 0.25], ["Ir", "2c", 0, 0.5, 0]], "relaxed_in": "r²SCAN", "starting_structure": "a calculated one from the Open Quantum Materials Database"}, "ground_state": {"method": "r²SCAN", "program": "dft", "energy_above_hull_meV_per_atom": 0}, "notes_on_the_results": {"notes": ["By their coarse meshes of k-points, the list's energies can be several meV off.", "The magnetic order is undecided, since the lowest states are too close to rank with confidence. One of them has a net moment of 0.8 μB per formula unit, and the values are for another. Spins are parallel out to 2.54 Å, and opposed in all of the Ti–Ti pairs at 3.08 Å. The spins form alternating (001) layers, 2.5 Å apart. DFT often gives a metal weak moments that the real one lacks, so this one's may not be real.", "This is the lowest state found from 12 collinear starts. The list's distances and energies, per Ti, are from rougher runs with fewer k-points, on the structure relaxed from parallel spins. With the full k-points, and relaxed only where that promised a gain, this state lies 2.8 meV per Ti below parallel spins. Relaxing this order promised next to no gain, so its structure is the one to which the parallel start relaxed. The list leaves out further states, from +9.1 up."]}}